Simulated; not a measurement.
{"formula": "MgCr3Am4O12", "space_group": "P-1", "property": "relaxed structure and formation energy", "method": {"name": "r²SCAN+U (U = 1 eV on Cr)", "program": "dft", "known_error": "On oxides and halides with a U in our tests, it missed measured formation enthalpies by 0.03 eV per atom and volumes by 1% on average."}, "notes": ["DFT took every step of the relaxation. No distortion of lower symmetry was looked for, except any that an order of spins or orbitals brings, so the crystal may be unstable against one.", "The values with spin–orbit coupling rest on a further run, with no atom moved and the spins started along c. All the others leave it out. With Pa to Cm we haven't tested the coupling's effect on the formation energy against measurement, and it can differ much between functionals and between programs.", "The hull is built from a list of measured and predicted phases of these elements, in the same method. Most of those were relaxed by a learned potential and then loosely by DFT, which in a few left the potential's cell as it was.", "The energies of the metals with a U, and of O₂, F₂ and Cl₂, each have a shift that is fitted to measured formation enthalpies.", "The density takes Am's mass number as 243.", "The states at the Fermi level are averaged over about 0.1 eV.", "A label such as Cr1 counts that element's sites, in the structure's order.", "Our list of phases has no other structure of this formula, so none was compared.", "Nearly all the compounds of Am from which the hull is built are copies of like elements' compounds, so a missing competing phase is likelier than usual.", "A partly filled 5f shell has several states in r²SCAN, and a calculation can end in one that is up to 0.1 eV per atom above the lowest, with another gap and another ranking of the magnetic orders. In our tests against measurement, r²SCAN bound trivalent americium too weakly, by about 0.8 eV for each Am atom, and tetravalent by 0.4. So it can make americium divalent where it really isn't.", "The moments on americium are the spins alone, without the orbital moment. In trivalent americium, the usual kind, the orbital moment cancels the spin, so americium may really have no moment.", "Americium has no stable isotope, so this crystal is radioactive.", "r²SCAN puts the filled 5f levels of americium too high and the empty ones too low, which can close a gap, and then makes its magnetic order unreliable.", "r²SCAN+U can choose the wrong magnetic order, or give one to a crystal that really has none."], "caution": "Some of these results are doubtful; see the notes after them.", "structure": {"cell": {"a": 5.418, "b": 5.474, "c": 7.707, "alpha": 90.16, "beta": 89.98, "gamma": 90.04}, "sites": [["Mg", "1a", 0, 0, 0], ["Cr", "1b", 0, 0, 0.5], ["Cr", "1e", 0.5, 0.5, 0], ["Cr", "1h", 0.5, 0.5, 0.5], ["Am", "2i", 0.002, 0.4625, 0.7533], ["Am", "2i", 0.502, 0.966, 0.7531], ["O", "2i", 0.0745, 0.977, 0.2542], ["O", "2i", 0.1916, 0.6923, 0.5356], ["O", "2i", 0.1913, 0.6791, 0.9674], ["O", "2i", 0.3078, 0.1928, 0.5363], ["O", "2i", 0.3208, 0.1914, 0.9681], ["O", "2i", 0.4271, 0.4793, 0.2504]], "relaxed_in": "r²SCAN+U (U = 1 eV on Cr)", "before_relaxation": {"source": "a guess, made by putting other elements into another crystal's structure, with its cell estimated from like compounds, by learned potentials and a fit to DFT's volumes", "space_group": "P-1", "cell": {"a": 5.338, "b": 5.531, "c": 7.695, "alpha": 90.23, "beta": 90.11, "gamma": 90.07}, "sites": [["Mg", "1a", 0, 0, 0], ["Cr", "1b", 0, 0, 0.5], ["Cr", "1e", 0.5, 0.5, 0], ["Cr", "1h", 0.5, 0.5, 0.5], ["Am", "2i", 0.0164, 0.4373, 0.749], ["Am", "2i", 0.4901, 0.9425, 0.7488], ["O", "2i", 0.0942, 0.9686, 0.2531], ["O", "2i", 0.1999, 0.7009, 0.5525], ["O", "2i", 0.2143, 0.6898, 0.9527], ["O", "2i", 0.303, 0.2021, 0.5511], ["O", "2i", 0.3121, 0.2145, 0.9505], ["O", "2i", 0.4006, 0.4677, 0.2488]]}}, "values": {"formation_energy_eV_per_atom": -2.94, "energy_above_hull_meV_per_atom": 25, "band_gap_eV": 0.0, "states_at_fermi_level_per_eV_per_atom": 0.3, "unenhanced_sommerfeld_coefficient_mJ_per_K2_per_mol_of_atoms": 0.71, "density_g_per_cm3": 9.77, "volume_Å3_per_atom": 11.43, "magnetic_order": "ferrimagnetic", "kind_of_order_is_decided_in_this_method": true, "net_moment_μB_per_formula_unit": 26.0, "formation_energy_with_spin_orbit_eV_per_atom": -2.971, "band_gap_with_spin_orbit_eV": 0.0, "states_at_fermi_level_with_spin_orbit_per_eV_per_atom": 0.5, "dimensions_of_bonding": 3, "is_polar": false, "nearest_neighbours_Å": {"Cr–O": 1.94, "Mg–O": 2.0, "Am–O": 2.27}, "neighbours": {"Mg": "6 O (2 at 2.00, 2 at 2.04 and 2 at 2.05 Å) [MgO₆ octahedron]", "Cr1, Cr2 and Cr3": "6 O at 1.94 to 2.00 Å [CrO₆ octahedron]", "Am1 and Am2": "10 O at 2.27 to 3.14 Å [2 more O at 3.34 to 3.38 Å]", "O1": "1 Cr at 1.94 Å, 1 Mg at 2.00 Å and 4 Am (2 at 2.32 to 2.44 and 2 at 3.10 to 3.14 Å)", "O2 and O4": "2 Cr at 1.99 to 2.00 Å (150° apart) and 3 Am at 2.34 to 2.81 Å", "O3 and O5": "1 Cr at 1.96 Å, 1 Mg at 2.04 to 2.05 Å and 3 Am (2 at 2.27 to 2.52 and 1 at 2.82 to 2.83 Å)", "O6": "2 Cr at 1.97 Å (156° apart) and 4 Am (2 at 2.35 to 2.47 and 2 at 3.06 to 3.11 Å)"}, "shortest_distances_of_other_pairs_Å": {"Mg–Am": 3.17, "Cr–Am": 3.19, "Am–Am": 3.82, "Mg–Cr": 3.85, "Cr–Cr": 3.85}, "lowest_mixture_of_other_formulas": [{"formula": "CrAmO3", "space_group": "Pnma", "share_of_atoms": 0.417, "formation_energy_eV_per_atom": -2.897, "structure_is_by_analogy": true}, {"formula": "Am7O12", "space_group": "R-3", "share_of_atoms": 0.317, "formation_energy_eV_per_atom": -3.3, "structure_is_by_analogy": true}, {"formula": "MgCr2O4", "space_group": "Fd-3m", "share_of_atoms": 0.233, "formation_energy_eV_per_atom": -2.621, "structure_is_from": "the Materials Project"}, {"formula": "MgO", "space_group": "Fm-3m", "share_of_atoms": 0.033, "formation_energy_eV_per_atom": -3.047, "structure_is_from": "the Materials Project"}], "energy_above_that_mixture_meV_per_atom": 25}, "notes_on_the_results": {"notes": ["Through its 6 O, Mg shares faces with 4 Am, edges with 4 Am, and corners with 6 Cr. Through its 6 O, Cr1 shares faces with 4 Am, edges with 4 Am, and corners with 2 Mg and 4 Cr (Cr–O–Cr 150°). Through its 6 O, Cr2 shares faces with 4 Am, edges with 4 Am, and corners with 4 Mg and 2 Cr (Cr–O–Cr 156°). Through its 6 O, Cr3 shares faces with 4 Am, edges with 4 Am, and corners with 6 Cr (Cr–O–Cr 150 to 156°). Through its 10 O, each Am shares faces with 1 Mg, 3 Cr and 2 Am, edges with 1 Mg, 3 Cr and 4 Am, and corners with 8 Am.", "The formation energy is relative to hcp Mg, Cr's fitted energy, distorted double hcp Am (antiferromagnetic in r²SCAN, unlike the real metal) and O₂'s fitted energy.", "The relaxed crystal is itself among the listed phases, one built by analogy with a form of La₄MgCr₃O₁₂.", "Occupations of the d shells' natural orbitals, out of 1 for each spin, with U = 1 eV on Cr: Cr1, majority 0.97 × 3, 0.32, 0.30 and minority 0.26, 0.23, 0.11, 0.10, 0.09; Cr2, majority 0.96 × 2, 0.95, 0.33, 0.31 and minority 0.26, 0.24, 0.11, 0.10 × 2; Cr3, majority 0.98 × 3, 0.30, 0.29 and minority 0.24 × 2, 0.12, 0.11, 0.10.", "The electrons with a U may settle in several states, and this is the lowest that a search found in this cell.", "Spin–orbit coupling's change in the states at the Fermi level is so large that it may come from a sharp peak in the density of states, and is then unreliable.", "The crystal comes out as a metal with its U, which suits insulators: a U favours moments, and an order of charges or orbitals that would open a gap can be missed."]}, "run_times": {"relaxation_and_ground_state": ["r²SCAN+U single point, 62 runs (spin-polarised): from 15 s (20 atoms, 90 k-points, light settings) to 4.4 min (20 atoms, 392 k-points) on 16 vCPUs, summing to 58 min.", "r²SCAN+U single point, 2 runs (20 atoms, 24 k-points, spin-polarised, light settings): 54 to 57 s each on 4 vCPUs (Intel Xeon).", "r²SCAN+U search for the lowest filling of the orbitals, 2 runs (20 atoms, 12 k-points, spin-polarised, light settings): 41 s to 4.2 min each on 4 vCPUs (Intel Xeon).", "r²SCAN+U relaxation, 3 runs (20 atoms, 180 k-points, spin-polarised): from 6.8 min (8 steps) to 8.6 min (9 steps) on 16 vCPUs (Intel Xeon), summing to 22 min.", "r²SCAN+U single point with band energies, 3 runs (20 atoms, 392 k-points, spin-polarised): from 3.4 min to 4.5 min (both of those: bands at 218 k-points) on 16 vCPUs (Intel Xeon), summing to 12 min.", "r²SCAN+U single point with density of states (20 atoms, 96 k-points, 768-point k-mesh for the density of states, spin-polarised): 2.3 min on 16 vCPUs (Intel Xeon).", "r²SCAN+U+SOC single point with density of states (20 atoms, 96 k-points, 768-point k-mesh for the density of states): 23 min on 16 vCPUs (Intel Xeon).", "Together these used 32 vCPU-hours."]}}